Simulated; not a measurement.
{"formula": "C17H16ClCuN3O2", "space_group": "P2_1", "property": "electric field gradients and quadrupole couplings", "method": {"name": "r²SCAN+rVV10", "program": "dft", "known_error": "In our tests on 74 crystals, none a known magnet or with a U, 83 quadrupole couplings lay typically 10% from the measured ones, but small ones can be far off, and in four salts with nearly degenerate d orbitals Fe's Mössbauer splittings were mostly 1.6 to 3 times too large."}, "notes": ["The gradients are for atoms at rest. Vzz is the tensor's principal value of largest size. A coupling is the size of eQVzz/h, for the isotope's tabulated quadrupole moment Q (Stone, IAEA, INDC(NDS)-0833, 2021). A site's number counts its element's sites in the structure's order.", "The gradients are those of the magnetic state, whose order, uneven filling of the orbitals or slight distortion can give a site a gradient or an asymmetry that the structure's symmetry forbids. Where it makes a site's atoms differ, the largest is given. An NQR line leaves out the hyperfine field of that order, which would split it.", "Our tests had no ²H, and no ¹⁴N in a molecule. Where water or a CH₃, NH₃ or NH₄ group turns, a measured coupling is an average, and can be far smaller.", "The remaining notes are on the crystal's structure and ground state.", "r²SCAN binds monovalent Cu in oxides too weakly against divalent Cu and the metal, by about 0.1 eV for each Cu atom in our test against measurement. So it makes Cu₂O unstable against CuO and Cu, though the real one is stable. r²SCAN binds monovalent Cu in halides too weakly against divalent Cu and the metal, by 0.3 to 0.5 eV for each Cu atom in our tests against measurement. So it makes the real CuCl, CuBr and CuI unstable, and halides with less Cu too stable.", "Without a U, the gap in r²SCAN+rVV10 of a compound with moments on an open d shell can be several times too narrow.", "r²SCAN+rVV10 can choose the wrong magnetic order, or give one to a crystal that really has none."], "caution": "Some of these results are doubtful; see the notes after them.", "values": {"sites": {"N1": {"Vzz_1e21_V_per_m2": -5.52, "asymmetry": 0.06, "isotope": "14N", "quadrupole_coupling_size_MHz": 2.73, "highest_NQR_line_MHz": 2.08}, "N2": {"Vzz_1e21_V_per_m2": -7.19, "asymmetry": 0.34, "isotope": "14N", "quadrupole_coupling_size_MHz": 3.55, "highest_NQR_line_MHz": 2.97}, "N3": {"Vzz_1e21_V_per_m2": -6.04, "asymmetry": 0.35, "isotope": "14N", "quadrupole_coupling_size_MHz": 2.99, "highest_NQR_line_MHz": 2.5}, "H1": {"Vzz_1e21_V_per_m2": 2.76, "asymmetry": 0.07, "isotope": "2H", "quadrupole_coupling_size_MHz": 0.191, "highest_NQR_line_MHz": 0.146}, "H2": {"Vzz_1e21_V_per_m2": 2.86, "asymmetry": 0.07, "isotope": "2H", "quadrupole_coupling_size_MHz": 0.198, "highest_NQR_line_MHz": 0.152}, "H3": {"Vzz_1e21_V_per_m2": 2.82, "asymmetry": 0.05, "isotope": "2H", "quadrupole_coupling_size_MHz": 0.195, "highest_NQR_line_MHz": 0.149}, "H4": {"Vzz_1e21_V_per_m2": 2.98, "asymmetry": 0.07, "isotope": "2H", "quadrupole_coupling_size_MHz": 0.206, "highest_NQR_line_MHz": 0.158}, "H5": {"Vzz_1e21_V_per_m2": 3.3, "asymmetry": 0.13, "isotope": "2H", "quadrupole_coupling_size_MHz": 0.228, "highest_NQR_line_MHz": 0.178}, "H6": {"Vzz_1e21_V_per_m2": 3.03, "asymmetry": 0.17, "isotope": "2H", "quadrupole_coupling_size_MHz": 0.21, "highest_NQR_line_MHz": 0.166}, "H7": {"Vzz_1e21_V_per_m2": 2.58, "asymmetry": 0.04, "isotope": "2H", "quadrupole_coupling_size_MHz": 0.178, "highest_NQR_line_MHz": 0.136}, "H8": {"Vzz_1e21_V_per_m2": 2.64, "asymmetry": 0.04, "isotope": "2H", "quadrupole_coupling_size_MHz": 0.182, "highest_NQR_line_MHz": 0.138}, "H9": {"Vzz_1e21_V_per_m2": 2.61, "asymmetry": 0.05, "isotope": "2H", "quadrupole_coupling_size_MHz": 0.181, "highest_NQR_line_MHz": 0.138}, "H10": {"Vzz_1e21_V_per_m2": 2.84, "asymmetry": 0.03, "isotope": "2H", "quadrupole_coupling_size_MHz": 0.197, "highest_NQR_line_MHz": 0.149}, "H11": {"Vzz_1e21_V_per_m2": 2.59, "asymmetry": 0.06, "isotope": "2H", "quadrupole_coupling_size_MHz": 0.179, "highest_NQR_line_MHz": 0.137}, "H12": {"Vzz_1e21_V_per_m2": 2.93, "asymmetry": 0.08, "isotope": "2H", "quadrupole_coupling_size_MHz": 0.203, "highest_NQR_line_MHz": 0.156}, "H13": {"Vzz_1e21_V_per_m2": 2.61, "asymmetry": 0.06, "isotope": "2H", "quadrupole_coupling_size_MHz": 0.18, "highest_NQR_line_MHz": 0.138}, "H14": {"Vzz_1e21_V_per_m2": 2.85, "asymmetry": 0.08, "isotope": "2H", "quadrupole_coupling_size_MHz": 0.197, "highest_NQR_line_MHz": 0.151}, "H15": {"Vzz_1e21_V_per_m2": 2.94, "asymmetry": 0.1, "isotope": "2H", "quadrupole_coupling_size_MHz": 0.203, "highest_NQR_line_MHz": 0.157}, "H16": {"Vzz_1e21_V_per_m2": 2.86, "asymmetry": 0.07, "isotope": "2H", "quadrupole_coupling_size_MHz": 0.197, "highest_NQR_line_MHz": 0.152}, "Cu": {"Vzz_1e21_V_per_m2": -8.42, "asymmetry": 0.1, "Vzz_axis": "at 83° to its shortest bond (to O)", "isotope": "63Cu", "quadrupole_coupling_size_MHz": 44.8, "highest_NQR_line_MHz": 22.4}, "C1": {"Vzz_1e21_V_per_m2": 3.01, "asymmetry": 0.98}, "C2": {"Vzz_1e21_V_per_m2": 3.8, "asymmetry": 0.51}, "C3": {"Vzz_1e21_V_per_m2": 3.05, "asymmetry": 0.08}, "C4": {"Vzz_1e21_V_per_m2": 2.35, "asymmetry": 0.29}, "C5": {"Vzz_1e21_V_per_m2": 2.51, "asymmetry": 0.15}, "C6": {"Vzz_1e21_V_per_m2": 2.76, "asymmetry": 0.32}, "C7": {"Vzz_1e21_V_per_m2": 2.71, "asymmetry": 0.88}, "C8": {"Vzz_1e21_V_per_m2": -2.56, "asymmetry": 0.1}, "C9": {"Vzz_1e21_V_per_m2": 4.02, "asymmetry": 0.04}, "C10": {"Vzz_1e21_V_per_m2": 1.13, "asymmetry": 0.86}, "C11": {"Vzz_1e21_V_per_m2": 2.82, "asymmetry": 0.39}, "C12": {"Vzz_1e21_V_per_m2": 2.7, "asymmetry": 0.15}, "C13": {"Vzz_1e21_V_per_m2": 2.27, "asymmetry": 0.24}, "C14": {"Vzz_1e21_V_per_m2": -2.38, "asymmetry": 0.19}, "C15": {"Vzz_1e21_V_per_m2": 1.93, "asymmetry": 0.31}, "C16": {"Vzz_1e21_V_per_m2": 2.73, "asymmetry": 0.15}, "C17": {"Vzz_1e21_V_per_m2": 1.17, "asymmetry": 0.4}, "O1": {"Vzz_1e21_V_per_m2": 10.2, "asymmetry": 0.77, "isotope": "17O", "quadrupole_coupling_size_MHz": 6.34, "highest_NQR_line_MHz": 1.74}, "O2": {"Vzz_1e21_V_per_m2": -13.9, "asymmetry": 0.22, "isotope": "17O", "quadrupole_coupling_size_MHz": 8.58, "highest_NQR_line_MHz": 2.55}, "Cl": {"Vzz_1e21_V_per_m2": 12.3, "asymmetry": 0.1, "isotope": "35Cl", "quadrupole_coupling_size_MHz": 24.2, "highest_NQR_line_MHz": 12.1}}}, "structure": {"cell": {"a": 8.939, "b": 7.414, "c": 12.096, "beta": 90.13}, "sites": [["N", "2a", 0.127, 0, 0.1959], ["N", "2a", 0.2138, 0.9443, 0.4025], ["N", "2a", 0.2794, 0.3732, 0.4392], ["H", "2a", 0.054, 0.5281, 0.9072], ["H", "2a", 0.0523, 0.4701, 0.2828], ["H", "2a", 0.0979, 0.1775, 0.9412], ["H", "2a", 0.1244, 0.5989, 0.1017], ["H", "2a", 0.1874, 0.0695, 0.4315], ["H", "2a", 0.1859, 0.3442, 0.4841], ["H", "2a", 0.2619, 0.0397, 0.6135], ["H", "2a", 0.272, 0.824, 0.6696], ["H", "2a", 0.3009, 0.7066, 0.4685], ["H", "2a", 0.366, 0.2308, 0.9735], ["H", "2a", 0.3813, 0.8236, 0.308], ["H", "2a", 0.3874, 0.6404, 0.0505], ["H", "2a", 0.426, 0.046, 0.3502], ["H", "2a", 0.408, 0.0601, 0.8176], ["H", "2a", 0.4395, 0.2985, 0.5603], ["H", "2a", 0.4819, 0.1276, 0.1526], ["Cu", "2a", 0.0211, 0.8891, 0.3207], ["C", "2a", 0.0651, 0.0531, 0.1003], ["C", "2a", 0.0816, 0.7421, 0.5275], ["C", "2a", 0.1485, 0.1343, 0.0181], ["C", "2a", 0.169, 0.4905, 0.2618], ["C", "2a", 0.2106, 0.5614, 0.1603], ["C", "2a", 0.2348, 0.8217, 0.4973], ["C", "2a", 0.2739, 0.026, 0.2135], ["C", "2a", 0.2841, 0.4441, 0.3346], ["C", "2a", 0.3003, 0.1628, 0.0361], ["C", "2a", 0.309, 0.9049, 0.599], ["C", "2a", 0.3351, 0.9586, 0.3214], ["C", "2a", 0.3643, 0.1069, 0.1347], ["C", "2a", 0.3614, 0.5852, 0.1313], ["C", "2a", 0.4232, 0.354, 0.4787], ["C", "2a", 0.4372, 0.4692, 0.3075], ["C", "2a", 0.4755, 0.5396, 0.2038], ["C", "2a", 0.4758, 0.9104, 0.5995], ["O", "2a", 0.0215, 0.2481, 0.5476], ["O", "2a", 0.0619, 0.6733, 0.6189], ["Cl", "2a", 0.2013, 0.3292, 0.7566]], "relaxed_in": "r²SCAN+rVV10", "starting_structure": "a measured one from the Crystallography Open Database"}, "ground_state": {"method": "r²SCAN+rVV10", "program": "dft", "energy_above_hull_meV_per_atom": 193, "magnetic_order": "ferromagnetic", "kind_of_order_is_decided_in_this_method": false}, "notes_on_the_results": {"notes": ["Among the atoms of Cu, Vzz lies along 2 different directions.", "By Löwdin's projections, Cu's d orbitals hold 9.35 electrons, and dxy + dx²−y² − (dxz + dyz)/2 − dz² is −0.54, with z along the axis of Vzz. These counts move charge from anions to cations, so they compare only between sites with like neighbours, and to about 0.03 electron. A positive imbalance makes Vzz more positive, but uneven p orbitals, which aren't counted, often outweigh it.", "Where the asymmetry is near 1, Vzz's sign and axis say little.", "The remaining notes are on the crystal's structure and ground state.", "The magnetic order is undecided, since the lowest states are too close to rank with confidence."]}, "run_times": {"this_property": ["r²SCAN+rVV10 single point with electric field gradients (80 atoms, 48 k-points, spin-polarised): 2.4 min on 16 vCPUs (AMD EPYC).", "r²SCAN+rVV10 single point (80 atoms, 48 k-points, spin-polarised): 2.8 min on 16 vCPUs (AMD EPYC).", "Together these used 83 vCPU-minutes."]}}